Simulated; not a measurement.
{"formula": "TaNb12Pt3", "space_group": "Pmmm", "property": "electric field gradients and quadrupole couplings", "method": {"name": "r²SCAN", "program": "dft", "known_error": "These runs use's own PAW data, which differ from the ground state's."}, "notes": ["The gradients are for atoms at rest. Vzz is the tensor's principal value of largest size. A coupling is the size of eQVzz/h, for the isotope's tabulated quadrupole moment Q (Stone, IAEA, INDC(NDS)-0833, 2021). A site's number counts its element's sites in the structure's order.", "Spin–orbit coupling is left out, which can move the gradients at and beside Ta and Pt. In our tests it moved some heavy elements' by next to nothing, and Bi's in Bi₂Se₃ by over half."], "caution": "Some of these results are doubtful; see the notes after them.", "structure": {"cell": {"a": 5.19, "b": 5.201, "c": 10.416}, "sites": [["Ta", "1a", 0, 0, 0], ["Nb", "2k", 0.2497, 0.5, 0], ["Nb", "2l", 0.2503, 0.5, 0.5], ["Nb", "2s", 0.5, 0, 0.1297], ["Nb", "2s", 0.5, 0, 0.3788], ["Nb", "4u", 0, 0.2491, 0.2504], ["Pt", "1c", 0, 0, 0.5], ["Pt", "2t", 0.5, 0.5, 0.2529]], "relaxed_in": "r²SCAN", "starting_structure": "a guess, made by putting other elements into another crystal's structure, and relaxing or resizing it with learned potentials"}, "values": {"sites": {"Ta": {"Vzz_1e21_V_per_m2": -3.53, "asymmetry": 0.91, "isotope": "181Ta", "quadrupole_coupling_size_MHz": 270, "highest_NQR_line_MHz": 52.8}, "Nb1": {"Vzz_1e21_V_per_m2": 11.9, "asymmetry": 0.34, "isotope": "93Nb", "quadrupole_coupling_size_MHz": 92.2, "highest_NQR_line_MHz": 15.2}, "Nb2": {"Vzz_1e21_V_per_m2": 6.18, "asymmetry": 0.02, "isotope": "93Nb", "quadrupole_coupling_size_MHz": 47.8, "highest_NQR_line_MHz": 7.97}, "Nb3": {"Vzz_1e21_V_per_m2": 8.14, "asymmetry": 0.48, "isotope": "93Nb", "quadrupole_coupling_size_MHz": 63.0, "highest_NQR_line_MHz": 10.3}, "Nb4": {"Vzz_1e21_V_per_m2": 10.3, "asymmetry": 0.05, "isotope": "93Nb", "quadrupole_coupling_size_MHz": 79.9, "highest_NQR_line_MHz": 13.3}, "Nb5": {"Vzz_1e21_V_per_m2": 8.23, "asymmetry": 0.13, "isotope": "93Nb", "quadrupole_coupling_size_MHz": 63.7, "highest_NQR_line_MHz": 10.6}, "Pt1": {"Vzz_1e21_V_per_m2": -3.02, "asymmetry": 0.84, "Vzz_axis": "along c"}, "Pt2": {"Vzz_1e21_V_per_m2": -0.69, "asymmetry": 0.04, "Vzz_axis": "along b"}}}, "ground_state": {"method": "r²SCAN", "program": "dft", "energy_above_hull_meV_per_atom": 7, "magnetic_order": "none"}, "notes_on_the_results": {"notes": ["At Pt2, a coarser mesh of k-points changes the gradient by 10%.", "By Löwdin's projections in the DFT code, Pt1's d orbitals hold 8.74 electrons, and dxy + dx²−y² − (dxz + dyz)/2 − dz² is −0.03, with z along the axis of Vzz; Pt2's d orbitals hold 8.72 electrons, and dxy + dx²−y² − (dxz + dyz)/2 − dz² is 0.00, with z along the axis of Vzz. These counts move charge from anions to cations, so they compare only between sites with like neighbours, and to about 0.03 electron. A positive imbalance makes Vzz more positive, but uneven p orbitals, which aren't counted, often outweigh it.", "The gradient at Pt1 and Pt2 is what is left of large parts that cancel.", "At Ta, Nb1, Nb2, Nb3, Nb4 and Nb5, a coarser mesh of k-points may change the gradient by up to a quarter, or by 0.04 × 10²¹ V/m² where it is small.", "We haven't compared a gradient at Pt1 and Pt2 with measurement, so the known error doesn't cover it.", "Where the asymmetry is near 1, Vzz's sign and axis say little."]}, "run_times": {"this_property": ["r²SCAN single point with electric field gradients (16 atoms, 648 k-points): 1.7 min on 4 vCPUs (Intel Xeon).", "r²SCAN single point with electric field gradients on a coarser k-mesh as a check (16 atoms, 320 k-points): 2.5 min on 4 vCPUs (Intel Xeon).", "r²SCAN single point (16 atoms, 320 k-points): 16 s on 16 vCPUs (AMD EPYC).", "Together these used 21 vCPU-minutes."]}}